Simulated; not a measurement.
{"formula": "RbBr", "space_group": "Fm-3m", "property": "the electronic permittivity and Born charges in a chosen functional, on the same structure", "method": {"name": "the electrons' response, starting from the crystal as relaxed in r²SCAN+rVV10", "program": "our DFT code", "settings": {"functional": "hse06"}, "run_in": "HSE06", "as_run": ["Our DFT code calculated the response to a field by perturbation theory in HSE06, on the structure from r²SCAN+rVV10."], "by_quantity": ["birefringence: HSE06, on the structure from r²SCAN+rVV10, of the electrons alone, at long wavelengths; in size", "electronic permittivity: HSE06, on the structure from r²SCAN+rVV10", "refractive index: HSE06, on the structure from r²SCAN+rVV10, of the electrons alone, at long wavelengths"], "in_general": "Perturbation theory in the chosen functional, with no U, gives the electrons' response to a uniform field, with local fields and exchange and correlation. The structure and magnetic order stay the ground state's, so a difference between functionals is the electrons' alone. Against about 20 crystals' measurements, the mean permittivity in PBEsol was typically 10% high, in r²SCAN 4% high and in HSE06 2% off, more at narrow gaps. Our DFT code, or in a repeat VASP, gives the permittivity and the Born charges, and our own scripts impose the crystal's symmetry and the charges' sum rule, and take square roots for the indices."}, "notes": ["Our DFT code calculated the response to a field by perturbation theory in HSE06, on the structure from r²SCAN+rVV10."], "values": {"electronic_permittivity_in_HSE06": 2.42, "refractive_index_in_HSE06": 1.557, "birefringence_in_HSE06": 0}, "structure": {"cell": {"a": 6.847}, "sites": [["Rb", "4a", 0, 0, 0], ["Br", "4b", 0.5, 0.5, 0.5]], "relaxed_in": "r²SCAN+rVV10", "starting_structure": "a measured one from the Crystallography Open Database"}, "notes_on_the_results": {"notes": ["Electronic permittivity ε∞, with the ions held: 2.42. Well below the gap and above the vibrations, the mean gives a refractive index of 1.557.", "Born charges in e, as means over directions: Rb +1.15, Br −1.15."]}, "run_times": {"this_calculation": ["Our DFT code, HSE06 single point (2 atoms, 3×3×3 k-mesh): 2 s on 16 vCPUs (Intel Xeon).", "Our DFT code, HSE06 DFPT permittivity and Born charges with their ground state (2 atoms, 3×3×3 k-mesh, 4×4×4 k-mesh for the field's response in a reduced basis, 3×3×3 k-mesh for the exact exchange in that response): 26 s on 16 vCPUs (Intel Xeon).", "Together these used 7.5 vCPU-minutes."]}}